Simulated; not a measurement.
{"formula": "Mg5Zn12Ga2", "space_group": "C2/m", "property": "orbital make-up of the electronic states", "method": {"name": "r²SCAN, with Löwdin's projections of the states", "program": "our DFT code", "known_error": "In our tests on 61 crystals, our DFT code and VASP agreed within 0.05 eV on a centre and 1 point on a share nine times in ten, but another choice of orbitals often changes a share by 10 to 60% of itself, and typically moves a centre by 0.1 eV, or by 0.3 for an early metal's d and 0.7 for a metal's p."}, "notes": ["Our DFT code projects the states on free atoms' orbitals, made orthogonal by Löwdin's method, and our own script averages over energy, so counts and shares are approximate.", "A shell's centre is the mean energy of the middle 80% of its filled states, over all its element's atoms, and its marks are the means around their 10% and 90% points. Its count includes its share of the bonds, so a formally empty shell has one too.", "In our tests against measurement (in arXiv:1505.05245 and arXiv:2007.11150), r²SCAN put the d states of Zn and Cd 1.6 to 3.2 eV too high.", "Energies are from the Fermi level, and states are counted down to −17 eV. A shell may have gaps between its marks, so its centre is a mean and needn't be a level. Weight in a distant band can pull a mark far out, and the centre too.", "Densities of states are of both spins, and are converged to about 5%, except beside narrow peaks and in dips. Those at the Fermi level are averaged over about 0.1 eV, so beside a steep edge they take in its tail."], "caution": "Some of these results are doubtful; see the notes after them.", "values": {"filled_shells": {"Zn 3d": {"electrons_per_atom": 10.0, "centre_eV": -7.82, "lower_mark_eV": -8.4, "upper_mark_eV": -7.4}, "Ga 4s": {"electrons_per_atom": 1.6, "centre_eV": -6.39, "lower_mark_eV": -9.9, "upper_mark_eV": -1.9}, "Ga 4p": {"electrons_per_atom": 3.2, "centre_eV": -3.71, "lower_mark_eV": -8.1, "upper_mark_eV": -0.8}}, "states_at_the_fermi_level_per_eV_per_atom": 0.27, "mean_states_per_eV_per_atom_in_ranges_from_the_fermi_level": {"−1.5 to 0 eV": 0.3, "−0.3 to 0 eV": 0.3, "0 to 0.3 eV": 0.29, "0 to 1.5 eV": 0.3}, "shares_at_the_fermi_level_percent": {"Ga 4p": 13, "Ga 4s": 3, "Zn 3d": 2, "the rest": 83}, "states_at_the_fermi_level_per_eV_per_atom_of_its_element": {"Zn 3d": 0.007, "Ga 4s": 0.067, "Ga 4p": 0.34}}, "structure": {"cell": {"a": 15.326, "b": 6.588, "c": 6.328, "beta": 92.18}, "sites": [["Mg", "2a", 0, 0, 0], ["Mg", "4i", 0.2456, 0, 0.9342], ["Mg", "4i", 0.2948, 0, 0.4557], ["Zn", "4i", 0.1197, 0, 0.6003], ["Zn", "4i", 0.4534, 0, 0.8181], ["Zn", "8j", 0.112, 0.3049, 0.8544], ["Zn", "8j", 0.1425, 0.1912, 0.2488], ["Ga", "4h", 0, 0.2738, 0.5]], "relaxed_in": "r²SCAN", "starting_structure": "a calculated one from the Alexandria database"}, "ground_state": {"method": "r²SCAN", "program": "our DFT code", "energy_above_hull_meV_per_atom": 109, "magnetic_order": "none"}, "notes_on_the_results": {"notes": ["Within 1.5 eV of the Fermi level the density of states, per eV and atom and averaged over about 0.1 eV, is highest (0.34) at the upper end of that range. Within 1.5 eV of the Fermi level it is lowest (0.26) at +0.70 eV.", "The rest of the states lies in shells that aren't named, such as most elements' outer s, or in no orbital, as between the atoms. At the Fermi level it is so large that the named shells are a poor description. Most metals' empty p shells aren't projected on, so their neighbours' counts and shares take in part of that weight."]}, "run_times": {"this_property": ["Our DFT code, r²SCAN single point with density of states (19 atoms, 6×6×6 k-mesh, 11×11×11 k-mesh for the density of states): 69 s on 16 vCPUs (AMD EPYC)."]}}